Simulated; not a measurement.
{"formula": "CaSiF6", "space_group": "R-3", "property": "band gap", "method": {"name": "HSE06, without phonons or spin–orbit coupling, but for the values that name the coupling", "program": "dft"}, "notes": ["Coordinates of k are in the reciprocal axes of the conventional cell."], "values": {"band_gap_eV": 10.16, "gap_type": "indirect", "valence_top_at": "zone-boundary point k = (0.5, 0, 0.5)", "conduction_bottom_at": "Γ", "least_direct_gap_eV": 10.2, "least_direct_gap_at": "Γ", "band_gap_with_spin_orbit_eV": 10.15}, "structure": {"cell": {"a": 5.217, "c": 13.742}, "sites": [["Ca", "3a", 0, 0, 0], ["Si", "3b", 0, 0, 0.5], ["F", "18f", 0.0322, 0.2793, 0.5712]], "relaxed_in": "r²SCAN", "starting_structure": "a guess, made by putting other elements into another crystal's structure, and relaxing or resizing it with learned potentials"}, "ground_state": {"method": "r²SCAN", "program": "dft", "energy_above_hull_meV_per_atom": 0, "band_gap_eV": 8.74, "magnetic_order": "none"}, "notes_on_the_results": {"notes": ["The gap with spin–orbit coupling is HSE06's, less the 0.01 eV that the coupling takes from the gap in r²SCAN on this structure."], "on_the_method": {"known_error": "In our tests on 19 halides to which it gave over 6 eV, HSE06 was 2 eV narrower than the measured gap on average."}}, "run_times": {"this_property": ["HSE06 single point (8 atoms, 4×4×4 k-mesh): 5 s on 16 vCPUs (AMD EPYC).", "r²SCAN+SOC single point with band energies (8 atoms, 98 k-points, with a search for the band edges over many further k-points): 7 s on 16 vCPUs (AMD EPYC).", "Together these used 3.2 vCPU-minutes.", "Of these, the runs added for a study of the band edges with spin–orbit coupling (methods run: r²SCAN+SOC) used 1.9 vCPU-minutes.", "A calculation may also rest on runs that weren't added for it."]}}